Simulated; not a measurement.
{"formula": "TaNi4Pd", "space_group": "F-43m", "property": "magnetic moments under pressure", "method": {"name": "r²SCAN, from cells of slightly less and more volume with the shape and atoms relaxed, at 0 K", "program": "dft", "known_error": "In our tests of r²SCAN on three strongly magnetic metals, the net moment's fall with pressure was within 12% of the measured one in two of them, but three times too small in YFe₂, and in 29 crystals whose d ln m/d ln V was 1 or more, another meta-GGA found no magnetic order in half, and typically differed by a factor of two in the rest."}, "notes": ["The values leave out spin–orbit coupling."], "caution": "The crystal's structure or ground state is in some doubt; see the notes after the results.", "values": {"log_moment_slope_with_log_volume": 5.73, "hydrostatic_bulk_modulus_GPa": 241}, "structure": {"cell": {"a": 6.616}, "sites": [["Ta", "4a", 0, 0, 0], ["Ni", "16e", 0.6247, 0.6247, 0.6247], ["Pd", "4c", 0.25, 0.25, 0.25]], "relaxed_in": "r²SCAN", "starting_structure": "a calculated one from the Alexandria database"}, "ground_state": {"method": "r²SCAN", "program": "dft", "energy_above_hull_meV_per_atom": 0, "magnetic_order": "ferromagnetic", "kind_of_order_is_decided_in_this_method": false}, "notes_on_the_results": {"notes": ["With 2% less and more volume (steps of 0.02 in ln V), and the shape and atoms relaxed, in the same magnetic order, the pressure changes by +5.05 and −4.61 GPa, which is a bulk modulus of 241 GPa.", "The integral of the spin density's size, which is 0.18 μB per atom, changes by −13.45% when squeezed and by +9.49% when stretched, so d ln m/d ln V is 5.73. The net moment changes by −0.091 and +0.061 μB per formula unit.", "The remaining notes are on the crystal's structure and ground state.", "The magnetic order is undecided, since the lowest states are too close to rank with confidence. DFT often gives a metal weak moments that the real one lacks, so this one's may not be real."]}, "run_times": {"this_property": ["r²SCAN relaxation in a fixed cell, 3 runs (6 atoms, 11×11×11 k-mesh, spin-polarised): from 8 s (1 step) to 15 s (3 steps) on 16 vCPUs (Intel Xeon), summing to 37 s."]}}